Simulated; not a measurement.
{"material": "amorphous Hf₀.₈Sm₀.₂O₁.₉ on GaN", "family": "amorphous insulators on GaN and silicon carbide", "design": {"channel": "GaN", "host": "Hf", "guest": "Sm", "share": 0.2, "nitrogen": 0}, "what": "one cell of amorphous Hf₀.₈Sm₀.₂O₁.₉", "formula": "Hf24Sm6O57", "method": "Quenched from the melt with the learned potential PET-MAD, which also gave the vibrations, and relaxed with its cell in r²SCAN (our DFT code). The gap with vibrations is from one snapshot, so its difference from the gap at rest is noisy. A gap is at Γ. It passes over one filled level for every 20 anions, and up to as many empty ones that are spread over fewer than ten atoms. The optical permittivity is from r²SCAN in VASP.", "check_against_measurements": {"summary": "Barriers for holes were compared with 18 photoemission values from three groups, mostly of simple oxides on GaN. A change of insulator within one group's values was 0.63 eV off, against 1.03 eV for predicting no change, but among the metal oxides alone it was hardly better than predicting no change. Barriers for electrons failed the same check (1.6 eV off, no better than no change), and oxynitrides, the interface's own dipole and the other properties are unchecked.", "properties": {"barrier for holes": {"bar": "missed, with an error in a change of 0.63 eV, where 0.5 was allowed and predicting no change gives 1.03", "least_change_taken_as_resolved": "0.65 eV"}}, "failed": {"barrier for electrons": "an error in a change of 1.63 eV, against a bar of 0.50 and 1.60 for predicting no change"}}, "known_limit": "Against 12 measured cases on GaN and SiC, ten of this method's conduction edges were within about 0.8 eV, as often high as low. MgO's was about 3 eV too low, and that of an oxide of Al and Ti 1.5 eV too high. So a change in the barrier for electrons between insulators was no better than predicting none. Where our DFT code holds a lanthanide's 4f shell in the core, it uses pslibrary's PAW files with an added f projector. That projector was set by agreement with VASP, so a repeat in VASP isn't wholly independent.", "caveats": ["The learned potential treated Sm as Y. DFT has Sm with its 4f shell in the core, so the edges leave out any 4f levels.", "By our own rule, a cell is partly crystallised if its cations' strongest Bragg peak is over half a perfect crystal's. Glassy ones have 0.15 to 0.4 of it, and some lie between.", "The hybrid's gaps of these glasses can miss those of real films by about 2 eV either way. Silica's is 9.9 eV against a measured 8.9 (Afanas'ev and Stesmans, 2000), and MgO's barriers on GaN are 2.3 eV for holes and 0.1 for electrons, against a measured 1.2 and 2.8 (Supardan and colleagues, 2019)."], "quench_ps": 13.8, "partly_crystallised": false, "density_g_cm3": 8.567, "optical_permittivity_zz": 4.05, "gap_ev": {"r2scan": 4.679, "hse06": 5.711, "dielectric_dependent_pbe0": 6.431, "dielectric_dependent_pbe0_with_vibrations": 6.331}, "cations": {"Hf": {"anions_around": 6.167, "median_bond_angstrom": 2.105}, "Sm": {"anions_around": 7.167, "median_bond_angstrom": 2.405}}, "largest_force_left_ev_angstrom": 0.047, "structure_from_learned_potential": {"lattice_angstrom": [[10.533, 0.0, 0.0], [0.0, 10.533, 0.0], [0.0, 0.0, 10.533]], "sites_fractional": [["O", 0.2529, 0.3242, 0.3284], ["O", 0.4846, 0.7958, 0.386], ["Hf", 0.1287, 0.7991, 0.2219], ["Hf", 0.3798, 0.5187, 0.71], ["O", 0.9895, 0.371, 0.6364], ["Sm", 0.4516, 0.2574, 0.9282], ["Hf", 0.636, 0.993, 0.6545], ["O", 0.5291, 0.6697, 0.1465], ["O", 0.526, 0.8651, 0.7529], ["O", 0.2436, 0.7074, 0.0985], ["O", 0.0024, 0.1583, 0.7916], ["O", 0.2238, 0.2997, 0.8854], ["O", 0.7598, 0.0111, 0.8001], ["O", 0.3787, 0.165, 0.1051], ["O", 0.5796, 0.1803, 0.6482], ["Hf", 0.8202, 0.9448, 0.3906], ["O", 0.8768, 0.043, 0.0097], ["O", 0.2422, 0.658, 0.7109], ["Hf", 0.4033, 0.1961, 0.5652], ["Sm", 0.4367, 0.2904, 0.2628], ["Sm", 0.0273, 0.9974, 0.6446], ["Hf", 0.3345, 0.9188, 0.4123], ["O", 0.8932, 0.33, 0.9827], ["Sm", 0.5801, 0.7335, 0.9152], ["O", 0.5133, 0.4054, 0.0869], ["O", 0.9591, 0.8252, 0.522], ["O", 0.3353, 0.1226, 0.4007], ["O", 0.0502, 0.497, 0.8826], ["Hf", 0.8189, 0.1809, 0.8689], ["Hf", 0.8916, 0.4786, 0.7706], ["O", 0.9796, 0.6361, 0.6817], ["Hf", 0.9028, 0.2622, 0.4864], ["O", 0.7549, 0.5453, 0.6302], ["O", 0.0131, 0.8643, 0.8036], ["Hf", 0.129, 0.7066, 0.5636], ["Hf", 0.8166, 0.722, 0.6226], ["Hf", 0.1425, 0.1761, 0.3485], ["O", 0.0261, 0.632, 0.2576], ["Hf", 0.9949, 0.0447, 0.1523], ["O", 0.2595, 0.1162, 0.6844], ["O", 0.1526, 0.9833, 0.3211], ["O", 0.6747, 0.9973, 0.289], ["O", 0.7098, 0.862, 0.5395], ["Sm", 0.5436, 0.6071, 0.3752], ["Hf", 0.5722, 0.8566, 0.2091], ["O", 0.4078, 0.0692, 0.8725], ["O", 0.937, 0.873, 0.2412], ["O", 0.7346, 0.795, 0.0585], ["O", 0.7466, 0.352, 0.4618], ["O", 0.0863, 0.1721, 0.5318], ["Hf", 0.3481, 0.944, 0.7389], ["O", 0.2165, 0.8874, 0.5927], ["Hf", 0.6324, 0.3821, 0.6125], ["Hf", 0.1524, 0.4856, 0.32], ["O", 0.9716, 0.7416, 0.026], ["O", 0.7752, 0.5105, 0.18], ["O", 0.2001, 0.4601, 0.1148], ["O", 0.0181, 0.3498, 0.3578], ["O", 0.9304, 0.1121, 0.3279], ["O", 0.4509, 0.9953, 0.5642], ["O", 0.3762, 0.52, 0.2871], ["Hf", 0.3418, 0.985, 0.041], ["O", 0.5015, 0.3253, 0.4628], ["O", 0.6619, 0.2351, 0.9677], ["O", 0.5076, 0.5548, 0.5793], ["O", 0.5122, 0.8962, 0.029], ["Hf", 0.8639, 0.8678, 0.9209], ["Hf", 0.1409, 0.2709, 0.7084], ["Hf", 0.8492, 0.6838, 0.1795], ["O", 0.4085, 0.5926, 0.9008], ["O", 0.8338, 0.0757, 0.5471], ["O", 0.1431, 0.9467, 0.0827], ["O", 0.5088, 0.3901, 0.7712], ["O", 0.297, 0.3591, 0.6351], ["O", 0.7608, 0.764, 0.7943], ["O", 0.2186, 0.7576, 0.3843], ["Hf", 0.3775, 0.5673, 0.0978], ["Hf", 0.7109, 0.4138, 0.0341], ["O", 0.7395, 0.5344, 0.9002], ["Hf", 0.0935, 0.3521, 0.0091], ["O", 0.2779, 0.8627, 0.8892], ["Sm", 0.1394, 0.7074, 0.8984], ["O", 0.3851, 0.9294, 0.2249], ["O", 0.0927, 0.2062, 0.1456], ["O", 0.7302, 0.7436, 0.318], ["O", 0.1656, 0.5414, 0.4928], ["O", 0.7773, 0.317, 0.7365]]}, "structure_after_r2scan": {"lattice_angstrom": [[10.357, 0.011, 0.126], [0.011, 10.81, -0.018], [0.126, -0.018, 10.559]], "sites_fractional": [["O", 0.254, 0.3229, 0.3252], ["O", 0.4864, 0.8, 0.3886], ["Hf", 0.1341, 0.7986, 0.2299], ["Hf", 0.3733, 0.5169, 0.7099], ["O", 0.9788, 0.3665, 0.617], ["Sm", 0.4541, 0.2595, 0.9193], ["Hf", 0.645, 0.0094, 0.6487], ["O", 0.5172, 0.681, 0.1406], ["O", 0.5339, 0.8865, 0.7497], ["O", 0.2435, 0.7041, 0.1063], ["O", 1.0, 0.1641, 0.7949], ["O", 0.2291, 0.2828, 0.8913], ["O", 0.7688, 0.0162, 0.7944], ["O", 0.3853, 0.1638, 0.1096], ["O", 0.5635, 0.188, 0.6687], ["Hf", 0.8192, 0.9393, 0.3901], ["O", 0.8786, 0.0362, 0.0094], ["O", 0.2453, 0.6605, 0.7023], ["Hf", 0.394, 0.1941, 0.5672], ["Sm", 0.4508, 0.2907, 0.2635], ["Sm", 0.0306, 0.0032, 0.6458], ["Hf", 0.337, 0.9214, 0.4157], ["O", 0.8958, 0.3158, 0.008], ["Sm", 0.5544, 0.7521, 0.9136], ["O", 0.5152, 0.4146, 0.0836], ["O", 0.9591, 0.8228, 0.5237], ["O", 0.3362, 0.1216, 0.3997], ["O", 0.0577, 0.4375, 0.8423], ["Hf", 0.8189, 0.1795, 0.8786], ["Hf", 0.8899, 0.4757, 0.7534], ["O", 0.9775, 0.6392, 0.6867], ["Hf", 0.9, 0.2589, 0.4727], ["O", 0.7505, 0.5487, 0.6251], ["O", 0.0246, 0.8699, 0.8115], ["Hf", 0.129, 0.7079, 0.5618], ["Hf", 0.8124, 0.7231, 0.6253], ["Hf", 0.1473, 0.1725, 0.3428], ["O", 0.0258, 0.6358, 0.2592], ["Hf", 0.9973, 0.0376, 0.1504], ["O", 0.2465, 0.1164, 0.6843], ["O", 0.153, 0.9818, 0.3237], ["O", 0.6745, 0.9966, 0.2931], ["O", 0.7103, 0.8634, 0.5435], ["Sm", 0.5495, 0.6093, 0.3714], ["Hf", 0.5762, 0.8593, 0.2085], ["O", 0.3918, 0.071, 0.875], ["O", 0.9395, 0.8702, 0.2373], ["O", 0.7315, 0.7983, 0.0636], ["O", 0.7441, 0.3531, 0.4612], ["O", 0.085, 0.179, 0.5253], ["Hf", 0.3504, 0.951, 0.7394], ["O", 0.2219, 0.8865, 0.5957], ["Hf", 0.6284, 0.3818, 0.6155], ["Hf", 0.1482, 0.4806, 0.3164], ["O", 0.9651, 0.7303, 0.0163], ["O", 0.7608, 0.5213, 0.1859], ["O", 0.1895, 0.461, 0.1084], ["O", 0.0141, 0.3446, 0.3416], ["O", 0.9314, 0.1068, 0.3236], ["O", 0.4541, 0.0042, 0.5635], ["O", 0.3706, 0.5193, 0.2867], ["Hf", 0.345, 0.9917, 0.0467], ["O", 0.4997, 0.3193, 0.4727], ["O", 0.6636, 0.2376, 0.9805], ["O", 0.5009, 0.5494, 0.5752], ["O", 0.5246, 0.9195, 0.033], ["Hf", 0.8635, 0.8636, 0.9206], ["Hf", 0.129, 0.2828, 0.7144], ["Hf", 0.8504, 0.6848, 0.1763], ["O", 0.3827, 0.5901, 0.9021], ["O", 0.8204, 0.0779, 0.5402], ["O", 0.1474, 0.9361, 0.0806], ["O", 0.5151, 0.4121, 0.7783], ["O", 0.2969, 0.3571, 0.643], ["O", 0.7566, 0.7656, 0.7976], ["O", 0.2225, 0.7614, 0.3898], ["Hf", 0.3757, 0.5638, 0.0993], ["Hf", 0.7201, 0.4143, 0.0388], ["O", 0.765, 0.5245, 0.904], ["Hf", 0.0964, 0.336, 0.0125], ["O", 0.3162, 0.8486, 0.8932], ["Sm", 0.157, 0.7103, 0.9025], ["O", 0.384, 0.9261, 0.2261], ["O", 0.1045, 0.1907, 0.1407], ["O", 0.7317, 0.7511, 0.3173], ["O", 0.1529, 0.5445, 0.4868], ["O", 0.7724, 0.3151, 0.7442]]}, "run_times": ["r²SCAN and HSE06 on the channel's crystal in our DFT code (4 atoms): 11 s on 16 vCPUs (Intel Xeon).", "melt, quench and vibrations of the glass with PET-MAD, 6 runs (87 atoms): 969 to 1,688 s each on 4 vCPUs (AMD EPYC, Intel Xeon).", "r²SCAN relaxation of the glass in our DFT code, 6 runs (87 atoms): 124 to 703 s each on 16 vCPUs (AMD EPYC, Intel Xeon).", "levels of the glass in our DFT code, once with HSE06 and twice with dielectric-dependent PBE0, 6 runs (87 atoms): 295 to 538 s each on 16 vCPUs (AMD EPYC, Intel Xeon).", "melt and quench of the insulator on the channel with PET-MAD, 10 runs (293 atoms): 997 to 1,511 s each on 16 vCPUs (AMD EPYC, Intel Xeon).", "r²SCAN relaxation of the stack in our DFT code, 10 runs (383 atoms): 609 to 1,025 s each on 16 vCPUs (AMD EPYC, Intel Xeon)."]}